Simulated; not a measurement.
{"series": "HCl* → Cl* + H* on tetragonal MoSi₂(112)", "what_changes": "the layer that covers the face", "about": "These values are gathered from the members' own records, and the series may have further members that aren't given here. A pair of members is compared in the methods that have both. The methods disagree on it if two put it in opposite orders, each by more than any stated margin, and it's otherwise too close to tell if one is within that margin. Signs are counted likewise. A percentage is null where the mean size is within the margin. Agreement between methods doesn't show that they're right.", "quantities": [{"quantity": "the top above the free molecule, in eV", "methods_and_checks": ["Plane-wave PAW DFT. rev-vdW-DF2 made the structures and vibrations, from starts that learned potentials proposed, and r²SCAN+rVV10, optB88-vdW and RPBE are single points on those structures. optB88-vdW is close kin to rev-vdW-DF2, so their agreement shows little. RPBE has no dispersion, so it binds large fragments too weakly, to the slab and to each other. A star marks what is adsorbed. Energies are electronic, with no zero-point energy unless they say so. PET-MAD ran with D3 dispersion. A covered cell keeps its whole layer, and no barrier to getting through that is counted. Against 15 barriers of small molecules on Ru, Rh, Ir and NiAl, derived from measurements (three are those of functionals that match molecular beams, one of them RPBE), the mean absolute error was 0.41 eV (46% of the mean size) in rev-vdW-DF2, 0.50 (55%) in r²SCAN+rVV10, 0.35 (39%) in optB88-vdW and 0.16 (18%) in RPBE. On average rev-vdW-DF2 put the 7 from the gas 0.56 eV (77%) too low, the 5 splittings on the surface 0.29 eV (31%) too low and the 3 recombinations 0.28 eV (22%) too high. In rev-vdW-DF2, 29 differences between them of over 0.2 eV (0.87 on average) were 58% off, and 86% had the right sign. So rev-vdW-DF2 missed our pass mark (0.2 eV and 25%, with differences under 50% off and 85% right in sign). RPBE met it. Trends between faces are barely tested. No measured case had a halogen, a precursor or a large ligand, or was on Mo or a silicide. That check is of clean faces. Among spectators only two values were checked, water's binding among O on Ru and CO's barrier to burning among O on Rh (with 0.44 of a layer, against the measured 0.5), and the mean absolute error was 0.18 eV (20% of the mean size) in rev-vdW-DF2, 0.33 (37%) in r²SCAN+rVV10, 0.18 (21%) in optB88-vdW and 0.27 (30%) in RPBE. These are too few for a pass."], "members": [{"member": "none", "rev-vdW-DF2": -0.06, "r²SCAN+rVV10": -0.05, "optB88-vdW": -0.05, "RPBE": 0.29}, {"member": "CH*, 4 in the cell, or 3.2 a nm²", "note": "Its own record lists doubts.", "rev-vdW-DF2": -0.26, "r²SCAN+rVV10": -0.23, "optB88-vdW": -0.3, "RPBE": 0.08}, {"member": "Cl*, 4 in the cell, or 3.2 a nm²", "note": "Its own record lists doubts.", "rev-vdW-DF2": 0.01, "r²SCAN+rVV10": 0.0, "optB88-vdW": 0.03, "RPBE": 0.41}, {"member": "Cl*, 6 in the cell, or 4.8 a nm²", "note": "Its own record lists doubts. ", "rev-vdW-DF2": 0.3, "r²SCAN+rVV10": 0.23, "optB88-vdW": 0.28, "RPBE": 1.08}, {"member": "Si*, 6 in the cell, or 4.8 a nm²", "note": "Its own record lists doubts.", "rev-vdW-DF2": -0.23, "r²SCAN+rVV10": -0.19, "optB88-vdW": -0.25, "RPBE": 0.15}, {"member": "Cl*, 10 in the cell, or 8.1 a nm²", "note": "Its own record lists doubts. ", "r²SCAN+rVV10": 0.53, "optB88-vdW": 0.78, "RPBE": 1.69}, {"member": "F*, 12 in the cell, or 9.7 a nm²", "note": "Its own record lists doubts.", "rev-vdW-DF2": 0.27, "r²SCAN+rVV10": 0.26, "optB88-vdW": 0.28, "RPBE": 0.86}, {"member": "N*, 12 in the cell, or 9.7 a nm²", "note": "Its own record lists doubts. ", "rev-vdW-DF2": 0.16, "r²SCAN+rVV10": 0.21, "optB88-vdW": 0.11, "RPBE": 0.73}, {"member": "O*, 18 in the cell, or 14.5 a nm²", "note": "Its own record lists doubts. ", "r²SCAN+rVV10": 0.38, "optB88-vdW": 0.16, "RPBE": 0.94}]}]}